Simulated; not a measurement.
{"formula": "Ba8SrAu6", "space_group": "R-3", "property": "plasma frequency and Fermi velocity", "method": {"name": "r²SCAN+rVV10", "program": "The DFT code and BoltzTraP2 26.3.1", "known_error": "In our tests on 28 metals, its plasma frequencies missed the measured ones by 13% in the median and were mostly too high, most of all in the magnets Fe and FeSn, at 1.7 and 2.6 times the measured."}, "notes": ["BoltzTraP2 interpolated the bands from 9851 irreducible k-points. The sums over the Fermi surface are at 300 K, without spin–orbit coupling. The plasma frequency is Drude's, unscreened. All electrons are taken to have one mean free path λ, which isn't calculated. Correlations that make electrons heavier are left out."], "structure": {"cell": {"a": 8.092, "c": 33.727}, "sites": [["Ba", "6c", 0, 0, 0.3334], ["Ba", "18f", 0, 0.3345, 0.8919], ["Sr", "3a", 0, 0, 0], ["Au", "18f", 0, 0.3269, 0.0558]], "relaxed_in": "r²SCAN+rVV10", "starting_structure": "a calculated one from the Alexandria database"}, "values": {"plasma_frequency_eV": 1.55, "rms_fermi_velocity_1e5_m_per_s": 2.8, "resistivity_times_mean_free_path_1e-16_ohm_m2": 66.4, "lowest_plasma_frequency_eV": 1.12, "highest_plasma_frequency_eV": 2.17, "resistivity_times_mean_free_path_along_best_axis_1e-16_ohm_m2": 40.5, "resistivity_times_mean_free_path_along_worst_axis_1e-16_ohm_m2": 97.8}, "ground_state": {"method": "r²SCAN+rVV10", "program": "dft", "energy_above_hull_meV_per_atom": 53, "magnetic_order": "none"}, "notes_on_the_results": {"notes": ["The plasma frequency is 1.12 eV in the ab plane and 2.17 along c, with a root mean square of 1.55. On their own k-mesh, these sums have 0.50 states per eV and atom at the Fermi level.", "The resistivity times λ is 97.8 × 10⁻¹⁶ Ω m² in the ab plane and 40.5 along c, with a harmonic mean of 66.4."]}, "run_times": {"this_property": ["r²SCAN+rVV10 single point with band energies, 26 runs (15 atoms, 81 k-points): from 14 s (bands at 35 k-points) to 5.9 min (bands at 820 k-points) on 16 vCPUs, summing to 53 min.", "BoltzTraP2, band interpolation and Boltzmann transport, 4 runs (15 atoms, 10 bands): from 2 s (35 irreducible k-points) to 13 s (1,432 irreducible k-points) on 4 vCPUs (AMD EPYC), summing to 19 s.", "BoltzTraP2, band interpolation and Boltzmann transport, 2 runs (15 atoms, 10 bands): 45 s (3,422 irreducible k-points) and 5.8 min (9,851 irreducible k-points) on 32 vCPUs (AMD EPYC).", "Together these used 18 vCPU-hours."]}}